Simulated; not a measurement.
{"formula": "YCuSnS3", "space_group": "P2_1/m", "property": "band gap's change with temperature", "method": {"name": "the non-adiabatic theory of Allen, Heine and Cardona, with r²SCAN's electrons and harmonic phonons from displaced atoms in a supercell, and a learned potential's thermal expansion", "program": "VASP 6.6.1, with our DFT code for the Born charges, the electronic permittivity and the expansion's effect on the gap; UPET 0.3.1 for the learned potentials; phonopy 4.13.0 to test the phonons; and our own scripts for the force constants, the longest polar waves, Fröhlich's estimate and the expansion", "known_error": "In our tests on tetrahedral group IV, III–V and II–VI semiconductors, 12 slopes near 300 K were typically 12% off measurement, mostly too gentle, and 15 zero-point shifts 40% off (most against the values in Miglio et al., arXiv:2011.12765), mostly too large in size, but other crystals may err far more: in LiH the method missed nearly all of the gap's measured fall from 0 to 300 K."}, "notes": ["Each shift, and each change of the cell, is from the static crystal, whose atoms are at rest. A band edge's shift is positive upward in energy. The edges' wave vectors are the ground state's, and a real or warm crystal may order its valleys otherwise. Excitons, spin–orbit coupling and the phonons' anharmonicity are left out.", "The thermal expansion is by the quasi-harmonic approximation to first order, in the learned potential PET-MAD, on a structure that the potential relaxed and DFT didn't. Its strains are put on the cell that is given, and DFT gives their effect on the gap.", "Such potentials' expansions are typically 10 to 20% off measurement, and sometimes far more, and they often err on which axis expands more.", "The phonons were calculated in one supercell, of 72 atoms and with one wave vector for its electrons, and interpolated to a mesh of 18×8×12, with a correction for longer polar waves.", "A broadening of the levels by 20 meV leaves the polar phonons' part of the slope unsure by about 20%, and usually too steep.", "Fröhlich's binding, αħω, is what the field of the polar phonons alone would give a carrier at its band edge, and is only for comparison. Its mass is the square of the mean of √m over directions and over the edge's bands, a polar phonon's energy from the edge.", "A band edge's k is in the reciprocal vectors of the cell that is given.", "The gap at 300 K is the ground state's gap without spin–orbit coupling plus the shift, so it has that gap's error.", "The remaining notes are on the crystal's structure and ground state.", "r²SCAN puts Cu's and Ag's filled d levels too high, so such a compound's gap is typically 0.6 to 1.1 eV too narrow, and can close."], "caution": "Some of these results are doubtful; see the notes after them.", "values": {"slope_at_300_K_meV_per_K": -0.47, "zero_point_shift_meV": -109, "shift_at_300_K_meV": -203, "change_from_0_to_300_K_meV": -94, "band_gap_at_300_K_in_r²SCAN_eV": 1.31, "by_vibrations_at_a_fixed_lattice": {"slope_at_300_K_meV_per_K": -0.44, "zero_point_shift_meV": -108, "shift_at_300_K_meV": -198}, "by_thermal_expansion": {"slope_at_300_K_meV_per_K": -0.02, "zero_point_shift_meV": -1, "shift_at_300_K_meV": -5}, "valence_edge_at_a_fixed_lattice": {"at": "Γ", "slope_at_300_K_meV_per_K": 0.18, "zero_point_shift_meV": 51, "shift_at_300_K_meV": 85}, "conduction_edge_at_a_fixed_lattice": {"at": "the zone-boundary point k = (0, 0, 0.5)", "slope_at_300_K_meV_per_K": -0.26, "zero_point_shift_meV": -57, "shift_at_300_K_meV": -112}, "frohlich_coupling": {"hole": 1.5, "electron": 1.7}, "frohlich_binding_meV": {"hole": 47, "electron": 50}, "frohlich_mass_m_e": {"hole": 0.9, "electron": 1.0}, "mean_electronic_permittivity": 8.1, "mean_static_permittivity": 20.7, "mean_polar_phonon_meV": 30, "mean_phonon_meV": 21, "rms_displacement_along_one_axis_pm": {"S": {"0 K": 5.3, "300 K": 10.4}, "Cu": {"0 K": 5.4, "300 K": 12.9}, "Y": {"0 K": 4.1, "300 K": 9.8}, "Sn": {"0 K": 4.5, "300 K": 12.5}}, "volume_change_in_a_learned_potential_percent": {"0 K": 0.41, "300 K": 1.06}, "axes_change_at_300_K_in_a_learned_potential_percent": {"a": 0.49, "b": 0.63, "c": 0.09}}, "structure": {"cell": {"a": 4.006, "b": 10.279, "c": 6.708, "beta": 106.36}, "sites": [["Y", "2a", 0, 0, 0], ["Cu", "2e", 0.4539, 0.25, 0.9482], ["Sn", "2e", 0.5911, 0.25, 0.5095], ["S", "2e", 0.0671, 0.25, 0.153], ["S", "4f", 0.3735, 0.0692, 0.7312]], "relaxed_in": "r²SCAN", "starting_structure": "a calculated one from the Alexandria database"}, "ground_state": {"method": "r²SCAN", "program": "our DFT code", "energy_above_hull_meV_per_atom": 27, "band_gap_eV": 1.52, "band_gap_with_spin_orbit_eV": 1.5, "magnetic_order": "none"}, "notes_on_the_results": {"notes": ["The crystal distorts, or has imaginary modes at rest or under a slight strain, in the learned potential PET-OMAD, which relaxes the structure in place of DFT.", "A second learned potential, PET-OMat, gives its own expansion, likewise of a structure that it relaxed, which moves the gap by +1 meV at 0 K and +6 meV at 300 K, with a slope of +0.017 meV/K.", "Halving that mesh moves the shifts at 0 and 300 K by 16 and 4 meV, and the slope by 0.07 meV/K.", "In VASP's runs for the vibrations, the gap between the wave vectors of the ground state's edges is 1.53 eV before any shift.", "The real gap of some compounds of Cu or divalent Sn widens with warming. If this is such a crystal, even the slope's sign may be wrong. After our tests, and with our DFT code, this method gave PbTe +0.03 meV/K in all and −0.08 at a fixed lattice, against a measured +0.3 to +0.5 (quoted in arXiv:1809.02643)."]}, "run_times": {"this_property": ["Our DFT code, r²SCAN single point, 8 runs (12 atoms): from 13 s (56 k-points) to 25 s (162 k-points) on 4 vCPUs (AMD EPYC), summing to 2.9 min.", "Our DFT code, r²SCAN DFPT permittivity and Born charges with their ground state (12 atoms, 56 k-points, further k-points of its own for the field's response): 42 s on 16 vCPUs (AMD EPYC).", "The learned potential PET-OMAD, relaxation, and quasi-harmonic phonons in supercells (12-atom unit cell): 2.0 min on 4 vCPUs (AMD EPYC).", "The learned potential PET-MAD, relaxation, and quasi-harmonic phonons in supercells (12-atom unit cell): 2.8 min on 4 vCPUs (AMD EPYC).", "Our DFT code, r²SCAN single point with band energies, 10 runs (12 atoms, 40 k-points): from 11 s (bands at 15 k-points) to 19 s (bands at 47 k-points) on 4 vCPUs (AMD EPYC), summing to 2.6 min.", "The learned potential PET-OMat, relaxation, and quasi-harmonic phonons in supercells (12-atom unit cell): 2.4 min on 4 vCPUs (AMD EPYC)."]}}